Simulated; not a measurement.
{"formula": "Co2VTe3", "space_group": "P2_1/m", "property": "Bader charges", "method": {"name": "r²SCAN+rVV10, with Bader's analysis of the density", "program": "our DFT code", "known_error": "In our tests on over 100 crystals, our DFT code's and VASP's mean charges of an element differed by 0.01 e in the median, and by about 0.3 e at most, in perchlorates, where our DFT code's match a calculation with all the electrons."}, "notes": ["Sites are numbered by element in the order of the structure's list, and are given only where an element's atoms differ by 0.05 e or more.", "A Bader charge is not an oxidation state: in a salt it's usually smaller, and in an alloy it also counts how the atoms share the space.", "Our own script averages the atoms' charges, and gives any maximum of the density on a bond between two like atoms of a non-metal or metalloid to those atoms.", "Electrons between the atoms, as in an electride, count as an atom's unless the density has a maximum there.", "The values leave out spin–orbit coupling.", "The remaining notes are on the crystal's structure and ground state.", "r²SCAN+rVV10 can give a metal moments that are too large, or that the real one lacks, and can choose the wrong order.", "r²SCAN puts the magnetic metals Cr, Fe and Co too low in energy beside many of their compounds, so this crystal's energy above the hull may be too high."], "caution": "The crystal's structure or ground state is in some doubt; see the notes after the results.", "values": {"mean_charges_e": {"Co": 0.04, "V": 1.14, "Te": -0.41}, "charges_of_unlike_sites_e": {"Co1": -0.12, "Co2": 0.2, "Te1": -0.4, "Te2": -0.34, "Te3": -0.48}, "mean_basin_volumes_Å3": {"Co": 12.8, "V": 11.0, "Te": 32.9}}, "structure": {"cell": {"a": 7.507, "b": 3.736, "c": 10.211, "beta": 109.07}, "sites": [["Co", "2e", 0.0294, 0.25, 0.4309], ["Co", "2e", 0.5836, 0.25, 0.0764], ["V", "2e", 0.1971, 0.25, 0.6963], ["Te", "2e", 0.5694, 0.25, 0.8236], ["Te", "2e", 0.7271, 0.25, 0.4966], ["Te", "2e", 0.9418, 0.25, 0.1697]], "relaxed_in": "r²SCAN+rVV10", "starting_structure": "a calculated one from the Alexandria database"}, "ground_state": {"method": "r²SCAN+rVV10", "program": "our DFT code", "energy_above_hull_meV_per_atom": 86, "magnetic_order": "antiferromagnetic", "kind_of_order_is_decided_in_this_method": false}, "notes_on_the_results": {"notes": ["The remaining notes are on the crystal's structure and ground state.", "The magnetic order is undecided, since the lowest states are too close to rank with confidence."]}, "run_times": {"this_property": ["Our DFT code, r²SCAN+rVV10 single point with Bader charges (24 atoms, 240 k-points, spin-polarised): 4.1 min on 16 vCPUs (AMD EPYC)."]}}